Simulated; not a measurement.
{"formula": "NiSi2", "space_group": "Fm-3m", "property": "dilute substitutional solute", "of": {"solute": "La"}, "method": {"name": "r²SCAN supercell, relaxed in a fixed cell and corrected for its strain", "program": "dft", "known_error": "In pure non-magnetic metals, plain r²SCAN missed 22 measured heats of solution by 0.13 eV on average and up to 0.5, 32 changes of volume by 0.6 Å³ and up to 3.8, with transition metals' the worst, and 18 bindings with a vacancy by 0.07 eV and up to 0.2, and all three heats at saturation were 0.3 to 0.7 eV too high; no compound was checked."}, "notes": ["One atom of La took the place of one of Si or Ni in a supercell of 48 atoms that repeats every 9.3 Å, and the atoms were relaxed in the fixed cell. Each of two unlike sites was calculated.", "No site between the atoms was calculated. Each relaxation kept its starting symmetry, so a lower form with less would have been missed. Zero-point motion and the entropy of vibrations are left out."], "caution": "Some of these results are doubtful; see the notes after them.", "structure": {"cell": {"a": 5.384}, "sites": [["Ni", "4a", 0, 0, 0], ["Si", "8c", 0.25, 0.25, 0.25]], "relaxed_in": "r²SCAN", "starting_structure": "a measured one from the Crystallography Open Database"}, "values": {"replaces": "Si", "heat_of_solution_from_its_element_eV": 2.88, "chemical_potential_of_the_replaced_atom_for_that_heat_from_its_element_eV": -0.1, "heat_of_solution_at_saturation_eV": 5.21, "change_of_volume_Å3_per_solute_atom": 26.3, "strongest_binding_with_a_neighbouring_vacancy_that_is_not_rare_at_that_chemical_potential_eV": 2.83, "that_vacancy_is_of": "Si"}, "ground_state": {"method": "r²SCAN", "program": "dft", "energy_above_hull_meV_per_atom": 0, "magnetic_order": "none"}, "notes_on_the_results": {"notes": ["Its heat of solution on Si is 2.88 eV, counted from double hcp La (space group P6_3/mmc). That is for the growth of the host that favours the solute most, with a chemical potential, counted from the element at 0 K, of −0.10 eV for Si, in equilibrium with solid NiSi from the Materials Project. It would be 5.61 eV on Ni, in the growth that favours each. So those differences aren't site preferences. In a growth in which the host is poorest in Si, the La prefers the site of Si to that of Ni by 2.94 eV. In a growth in which the host is poorest in Ni, the La prefers the site of Si to that of Ni by 2.63 eV. At saturation the heat on Si is 5.21 eV, with chemical potentials, counted from the elements at 0 K, of −2.33 eV for La and −0.10 eV for Si, in equilibrium with solid La₂Ni₃Si₆ (structure by analogy) and solid NiSi from the Materials Project. That heat depends on how stable solid La₂Ni₃Si₆ really is, for which only a predicted structure was used. The higher that is, the less dissolves.", "Relaxing moves the nearest atoms: 4 Ni by 0.23 Å outwards on average; 6 Si by 0.16 Å outwards on average. By the cell's stress and the host's bulk modulus, each atom of La would swell the crystal by 26.3 Å³, or 202% of a mean atom's volume. For the fixed cell's strain, 0.36 eV has been taken off its energy there. For so large a misfit, larger cells changed the heats by up to 0.2 eV in our tests. No moment was put on the solute.", "Its binding energy with a vacancy of Si at 2.69 Å is 2.83 eV, so they attract. There the La, which is on Si, moves 1.35 Å towards the empty site, which is 50% of the way. With other neighbours it is 2.61 eV for Ni at 2.33 Å. Each is counted from the solute and the vacancy in cells of their own, with every cell corrected for its strain. With the vacancy of Ni at 2.33 Å, the La has gone 42% of the way to that site, and the pair might part more easily by leaving it there. A lone vacancy takes 0.14 eV on Si and 1.73 eV on Ni, in the growth for which the heat of solution is given. A kind that takes over 0.3 eV more than the cheapest is rare, and its binding doesn't count."]}, "run_times": {"this_property": ["Choice of a supercell: 4 s on 16 vCPUs (AMD EPYC).", "r²SCAN single point, 3 runs (3 atoms, 5,488 k-points): 6 to 7 s each on 4 vCPUs, summing to 19 s.", "r²SCAN single point, 12 runs: from 15 s (48 atoms, 3×3×3 k-mesh, spin-polarised) to 1.9 min (47 atoms, 7×7×7 k-mesh) on 16 vCPUs (AMD EPYC), summing to 8.1 min.", "r²SCAN relaxation in a fixed cell, 12 runs (3×3×3 k-mesh): from 10 s (47 atoms, 5 steps) to 76 s (48 atoms, 5 steps) on 16 vCPUs, summing to 5.4 min.", "Together these used 3.6 vCPU-hours.", "Its runs, timed or not, include those on the perfect crystal, but not any shared ones behind its elements' energies and its competing phases."]}}